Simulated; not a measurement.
{"formula": "Ba3SrS4", "space_group": "Cmmm", "property": "lattice thermal conductivity", "of": {"temperature_K": 300}, "method": {"name": "the phonons' Boltzmann equation with three-phonon, four-phonon and isotope scattering, and wave-like tunnelling between branches, on forces from r²SCAN+rVV10", "program": "The DFT code, phono3py 4.13 and FourPhonon 1.3, with our own scripts for the force constants", "known_error": "In our test of r²SCAN near 300 K on 44 crystals that are bonded in three dimensions, it lay typically 13% above single crystals' measured values and 50% above polycrystals', and one in ten was off by a factor of 2."}, "notes": ["Ba and Sr are ordered here on sites with like surroundings, over which a real sample may mix them at random. The conductivity is the ordered model's. Scattering by disorder is left out, so the disordered alloy's may be several times lower, above all where it mixes unlike masses.", "The conductivity is a mean over directions, for the perfect lattice as it is at 0 K, whether or not that survives to this temperature.", "The force constants were fitted to the forces in 140 randomly displaced supercells, with Born charges found by perturbation theory with r²SCAN.", "The strongest bonds set the cubic forces' share, which says little of a loosely held atom.", "The carriers' medians are weighted by the heat that each mode carries, and that of the free path needn't be the product of the other two. These medians follow whichever modes still carry the heat, so more scattering can raise them.", "Branches are counted from the lowest at each wavevector.", "The phonons' mesh has 1,530 wavevectors, and a listed mode's share of the heat is that of all its equivalent wavevectors together. The modes nearest Γ also stand for the longer waves that the mesh misses, so their shares, and those of the lowest frequencies, depend on the mesh.", "Tunnelling between branches is in the conductivity, and is left out of the shares of the heat and of the medians.", "An element's sites are numbered in the order in which the structure lists them.", "Wavevectors q are in the reciprocal axes of the conventional cell. After ≡ comes the shortest equivalent one.", "The remaining notes are on the crystal's structure and ground state.", "The gap in r²SCAN+rVV10 is typically 20 to 30% too narrow, by our tests."], "values": {"conductivity_W_per_m_K": 5.4, "conductivity_by_axis_W_per_m_K": {"a": 5.5, "b": 4.8, "c": 5.9}, "isotopically_pure_conductivity_W_per_m_K": 5.4, "conductivity_in_100_nm_grains_W_per_m_K": 2.8, "conductivity_by_axis_within_one_100_nm_grain_W_per_m_K": {"a": 2.8, "b": 2.5, "c": 3.0}, "frequency_below_which_heat_is_carried_in_100_nm_grains_cm-1": {"50%": 59, "90%": 123}, "percent_of_heat_by_the_lowest_three_branches_in_100_nm_grains": 64, "lattice_thermal_diffusivity_mm2_per_s": 4.2, "isochoric_heat_capacity_MJ_per_m3_K": 1.27, "heat_carriers": {"median_free_path_nm": 98, "median_speed_km_per_s": 2.1, "median_lifetime_ps": 34, "percent_of_heat_capacity_that_carries_half_the_heat": 0.7}, "frequency_below_which_heat_is_carried_cm-1": {"50%": 36, "90%": 96}, "percent_of_heat_by_frequency_cm-1": {"0 to 20": 29, "20 to 40": 25, "40 to 60": 19, "60 to 80": 12, "80 to 100": 6, "100 to 120": 3, "120 to 140": 3, "over 140": 3}, "percent_of_heat_by_branch": {"1": 45, "2": 20, "3": 16, "4": 2, "5": 2, "6": 1, "7 to 24": 14}, "modes_that_carry_the_most_heat": [{"branch": 1, "at": "q = (1/9, 1/5, 1/17)", "equivalent_wavevectors": 8, "frequency_cm-1": 17, "speed_km_per_s": 2.2, "lifetime_ps": 340, "percent_of_heat": 3.7}, {"branch": 1, "at": "q = (0, 0, 1/17)", "equivalent_wavevectors": 2, "frequency_cm-1": 10, "speed_km_per_s": 2.2, "lifetime_ps": 970, "percent_of_heat": 3.2}, {"branch": 1, "at": "q = (1/9, 0, 0)", "equivalent_wavevectors": 2, "frequency_cm-1": 9, "speed_km_per_s": 2.2, "lifetime_ps": 970, "percent_of_heat": 3.0}, {"branch": 2, "at": "q = (1/9, 0, 1/17)", "equivalent_wavevectors": 4, "frequency_cm-1": 13, "speed_km_per_s": 2.1, "lifetime_ps": 530, "percent_of_heat": 2.9}, {"branch": 1, "at": "q = (1/9, 0, 1/17)", "equivalent_wavevectors": 4, "frequency_cm-1": 13, "speed_km_per_s": 2.1, "lifetime_ps": 530, "percent_of_heat": 2.9}, {"branch": 2, "at": "q = (0, 1/5, 0)", "equivalent_wavevectors": 2, "frequency_cm-1": 12, "speed_km_per_s": 2.1, "lifetime_ps": 650, "percent_of_heat": 2.7}, {"branch": 1, "at": "q = (0, 1/5, 0)", "equivalent_wavevectors": 2, "frequency_cm-1": 11, "speed_km_per_s": 2.1, "lifetime_ps": 660, "percent_of_heat": 2.7}, {"branch": 3, "at": "q = (1/9, 0, 0)", "equivalent_wavevectors": 2, "frequency_cm-1": 19, "speed_km_per_s": 4.4, "lifetime_ps": 140, "percent_of_heat": 1.8}], "heat_capacity_weighted_anharmonic_linewidth_percent_of_frequency": 2.1, "cubic_forces_at_classical_thermal_displacements_percent_of_harmonic": 19, "four_phonon_percent_of_heat_carrying_phonons_scattering": 7, "tunnelling_percent_of_conductivity": 2}, "structure": {"cell": {"a": 8.916, "b": 12.602, "c": 4.456}, "sites": [["Ba", "2a", 0, 0, 0], ["Ba", "4f", 0.25, 0.25, 0.5], ["Sr", "2b", 0.5, 0, 0], ["S", "4h", 0.2591, 0, 0.5], ["S", "4i", 0, 0.255, 0]], "relaxed_in": "r²SCAN+rVV10", "starting_structure": "a calculated one from the Alexandria database"}, "ground_state": {"method": "r²SCAN+rVV10", "program": "dft", "energy_above_hull_meV_per_atom": 15, "magnetic_order": "none"}, "notes_on_the_results": {"notes": ["The conductivity would be 7% higher without four-phonon scattering, and 1% higher in the relaxation-time approximation.", "Our own correction for the longest sound waves, which phono3py's mesh samples poorly, gives 12% of the conductivity.", "The grains' walls are taken to scatter every phonon. The conductivity in grains includes 0.12 W/(m K) of tunnelling, which was calculated again with the walls' scattering added to the modes' widths. The values by axis within one grain include tunnelling.", "By the fitted force constants, the lowest optical mode at Γ is 67 cm⁻¹, moving the atoms mostly along c, with 85% of its kinetic energy on Ba (48% on Ba1 and 36% on Ba2) and 13% on S; and the lowest mode of the waves that double the cell, at the zone-boundary point q = (1, 0, 0) ≡ (0, 1, 0), is 47 cm⁻¹, moving the atoms mostly along a, with 85% of its kinetic energy on Ba (85% on Ba2) and 15% on S (15% on S2). A mode can be low because its atoms are heavy, so these shares needn't show which atom is held most loosely.", "A separate calculation of its harmonic spectrum, by frozen waves, found no imaginary mode at its own wavevectors."]}, "run_times": {"this_property": ["Drawing of randomly displaced supercells: 1 s on 4 vCPUs (AMD EPYC).", "r²SCAN+rVV10 single point, 124 runs: from 5 s (24 atoms, 12 k-points) to 17 s (40 atoms, 12 k-points) on 16 vCPUs (AMD EPYC), summing to 20 min.", "r²SCAN+rVV10 single point, 20 runs (24 atoms): from 14 s to 17 s (both of those: 2×2×2 k-mesh) on 4 vCPUs (AMD EPYC), summing to 5.3 min.", "r²SCAN DFPT permittivity and Born charges with their ground state (8 atoms, 54 k-points, further k-points of its own for the field's response): 13 s on 16 vCPUs (AMD EPYC).", "phono3py and FourPhonon, phonon Boltzmann transport with three-phonon scattering and randomly sampled four-phonon processes, after a fit of force constants to given forces (8 atoms, 1,530 three-phonon q-points): 3.4 min on 16 vCPUs (Intel Xeon).", "Together these used 6.7 vCPU-hours."]}}